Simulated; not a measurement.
{"series": "cyclo[C(CH(CH3)2)CH2CH2CH(CH3)CH2CH2]*, on the clean faces of conductors", "what_changes": "the face", "about": "These values are gathered from the members' own records, and the series may have further members that aren't given here. A pair of members is compared in the methods that have both. The methods disagree on it if two put it in opposite orders, each by more than any stated margin, and it's otherwise too close to tell if one is within that margin. Signs are counted likewise. A percentage is null where the mean size is within the margin. Agreement between methods doesn't show that they're right.", "quantities": [{"quantity": "the energy of 10 CH4(g) → cyclo[C(CH(CH3)2)CH2CH2CH(CH3)CH2CH2]* + 10.5 H2(g), in eV", "methods_and_checks": ["Plane-wave PAW DFT. rev-vdW-DF2 made the structures and vibrations, from starts that learned potentials proposed, and r²SCAN+rVV10, optB88-vdW and RPBE are single points on those structures. optB88-vdW is close kin to rev-vdW-DF2, so their agreement shows little, and RPBE has no dispersion, so it binds large fragments too weakly. A star marks what is adsorbed. Each fragment is alone in its cell on a clean face, where a film that grows is crowded and rough. Energies are electronic, with no zero-point energy unless they say so. Against 9 binding energies of H, O and small molecules on Ru, Rh and Ir, derived from measurements, the mean absolute error was 0.33 eV (29% of the mean size) in rev-vdW-DF2, 0.49 (43%) in r²SCAN+rVV10, 0.33 (29%) in optB88-vdW and 0.29 (25%) in RPBE. In rev-vdW-DF2, all of them were too strong. RPBE's error is mostly that of NH₃ and two alkanes, which it binds too weakly or not at all. In rev-vdW-DF2, 7 differences between them of over 0.2 eV (0.61 on average) were 25% off, and 100% had the right sign. So rev-vdW-DF2 missed our pass mark (0.2 eV and 25%, with differences under 50% off and 85% right in sign). Trends between faces are barely tested. No measured case had a halogen, a precursor or a large ligand, or was on Mo or a compound."], "members": [{"member": "Ru(0001)", "note": "In DFT 1 of its 4 starts didn't stay whole, and the lowest of those became cyclo[C(C(CH3)2)CH2CH2CH(CH3)CH2CH2]* + H*, so this minimum may be a high and short-lived one, whose energy is no guide to how strongly the face binds it.", "rev-vdW-DF2": 5.92, "r²SCAN+rVV10": 6.46, "optB88-vdW": 5.92, "RPBE": 9.98}, {"member": "Ru(10-11)", "rev-vdW-DF2": 5.72, "r²SCAN+rVV10": 6.3, "optB88-vdW": 5.75, "RPBE": 9.4}, {"member": "Ru(10-15)", "rev-vdW-DF2": 5.38, "r²SCAN+rVV10": 5.94, "optB88-vdW": 5.35, "RPBE": 9.21}], "agreement": {"margin": 0.05, "all methods but RPBE": {"on_each_member's_sign": {"agree": 3, "disagree": 0}, "on_each_pair's_order": {"agree": 3, "disagree": 0}}, "all methods": {"on_each_member's_sign": {"agree": 3, "disagree": 0}, "on_each_pair's_order": {"agree": 3, "disagree": 0}}, "r²SCAN+rVV10 against rev-vdW-DF2": {"on_each_member's_sign": {"agree": 3, "disagree": 0}, "on_each_pair's_order": {"agree": 3, "disagree": 0}, "mean_difference": 0.56, "mean_absolute_difference_as_percent_of_the_mean_size": 9.9, "mean_absolute_difference_in_changes_between_members_as_percent_of_their_mean_size": 7.4}, "optB88-vdW against rev-vdW-DF2": {"on_each_member's_sign": {"agree": 3, "disagree": 0}, "on_each_pair's_order": {"agree": 3, "disagree": 0}, "mean_difference": 0.0, "mean_absolute_difference_as_percent_of_the_mean_size": 0.4, "mean_absolute_difference_in_changes_between_members_as_percent_of_their_mean_size": 11.1}, "RPBE against rev-vdW-DF2": {"on_each_member's_sign": {"agree": 3, "disagree": 0}, "on_each_pair's_order": {"agree": 3, "disagree": 0}, "mean_difference": 3.86, "mean_absolute_difference_as_percent_of_the_mean_size": 68.0, "mean_absolute_difference_in_changes_between_members_as_percent_of_their_mean_size": 70.4}}}]}